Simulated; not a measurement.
{"formula": "HfNi2Pt", "space_group": "P4/mmm", "property": "surface energy and work function", "of": {"face": "(1 1 1)", "termination": "HfNi2Pt, with HfNi2Pt at 2.20 Å beneath it as cut"}, "method": {"name": "r²SCAN on a slab", "program": "dft", "known_error": "In our r²SCAN tests, work functions were 0.2 eV too low on average and up to 0.7 (37 faces of 16 crystals), and five elements' mean surface energies within 21% of measurement; compounds' are untested."}, "notes": ["The slab has no spin, so any moment that Ni would take up at the face is left out.", "The surface stress is rough: in our test on one face of a metal, it went from 0.8 to 1.9 N/m with the mesh and the thickness.", "The cut breaks 15.9 Hf–Ni (2.68 Å), 15.9 Ni–Pt (2.68 Å), 7.9 Hf–Pt (2.72 Å) and 7.9 Ni–Ni (2.72 Å) bonds per nm², for the two new faces together.", "The slab is bare and stoichiometric. A learned potential (PET-OMat) chose its cut and starting positions, from which r²SCAN relaxed it. A reconstruction may have been missed, and no other thickness was tried.", "The values leave out spin–orbit coupling."], "structure": {"cell": {"a": 3.844, "c": 3.746}, "sites": [["Hf", "1a", 0, 0, 0], ["Ni", "2e", 0, 0.5, 0.5], ["Pt", "1c", 0.5, 0.5, 0]], "relaxed_in": "r²SCAN", "starting_structure": "a calculated one from the Alexandria database", "slab": {"atoms": 28, "thickness_A": 15.4, "surface_cell": {"a": 5.37, "b": 5.37, "gamma": 60.9}}}, "values": {"surface_energy_J_per_m2": 2.06, "work_function_eV": 4.82, "tensile_surface_stress_averaged_over_directions_N_per_m": 3.0, "outer_atoms_move_out_from_slab_middle_A": {"Hf": -0.03, "Pt": -0.01, "Ni": -0.09}}, "ground_state": {"method": "r²SCAN", "program": "dft", "energy_above_hull_meV_per_atom": 7, "magnetic_order": "none"}, "notes_on_the_results": {"notes": ["The remaining notes are on the crystal's structure and ground state.", "The crystal lies 7 meV per atom above another structure of this formula, one built by analogy with a form of HfTiNi₂, in space group Cmcm."]}, "run_times": {"this_property": ["The learned potential PET-OMat, first guess at the structure, which DFT may not use (4 atoms): 10 s on 4 vCPUs (AMD EPYC).", "The learned potential PET-OMat, screening and relaxations of candidate slabs, 3 runs (at most 112 atoms): from 28 s (1 face) to 67 s (13 faces) on 16 vCPUs, summing to 2.1 min.", "r²SCAN relaxation in a fixed cell, 3 runs (cell with vacuum): from 10 s (16 atoms, 100 k-points, 3 steps) to 46 s (28 atoms, 49 k-points, 4 steps) on 16 vCPUs, summing to 89 s.", "r²SCAN single point, 2 runs (cell with vacuum): 54 s (28 atoms, 121 k-points) and 55 s (16 atoms, 225 k-points) on 16 vCPUs (Intel Xeon).", "r²SCAN single point, 4 runs: from 19 s (4 atoms, 4,050 k-points) to 92 s (16 atoms, 225 k-points, cell with vacuum) on 4 vCPUs (Intel Xeon), summing to 3.0 min.", "Together these used 99 vCPU-minutes.", "These runs were for 3 cuts of its faces together."]}}